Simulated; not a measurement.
{"formula": "W2As3", "space_group": "P2_1/m", "property": "Bader charges", "method": {"name": "r²SCAN, with Bader's analysis of the density", "program": "our DFT code", "known_error": "In our tests on over 100 crystals, our DFT code's and VASP's mean charges of an element differed by 0.01 e in the median, and by about 0.3 e at most, in perchlorates, where our DFT code's match a calculation with all the electrons."}, "notes": ["Sites are numbered by element in the order of the structure's list, and are given only where an element's atoms differ by 0.05 e or more.", "A Bader charge is not an oxidation state: in a salt it's usually smaller, and in an alloy it also counts how the atoms share the space.", "Our own script averages the atoms' charges, and gives any maximum of the density on a bond between two like atoms of a non-metal or metalloid to those atoms.", "Electrons between the atoms, as in an electride, count as an atom's unless the density has a maximum there.", "The values leave out spin–orbit coupling."], "structure": {"cell": {"a": 6.306, "b": 3.309, "c": 9.047, "beta": 106.72}, "sites": [["W", "2e", 0.0422, 0.25, 0.1393], ["W", "2e", 0.3116, 0.25, 0.4909], ["As", "2e", 0.273, 0.25, 0.9498], ["As", "2e", 0.6504, 0.25, 0.7196], ["As", "2e", 0.8774, 0.25, 0.37]], "relaxed_in": "r²SCAN", "starting_structure": "a calculated one from the Alexandria database"}, "values": {"mean_charges_e": {"W": 0.76, "As": -0.51}, "charges_of_unlike_sites_e": {"As1": -0.4, "As2": -0.66, "As3": -0.45}, "mean_basin_volumes_Å3": {"W": 15.1, "As": 20.1}}, "ground_state": {"method": "r²SCAN", "program": "our DFT code", "energy_above_hull_meV_per_atom": 63, "magnetic_order": "none"}, "notes_on_the_results": {"notes": ["The remaining notes are on the crystal's structure and ground state.", "The crystal lies 63 meV per atom above another structure of this formula, one from the Materials Project in space group C2/m."]}, "run_times": {"this_property": ["Our DFT code, r²SCAN single point with Bader charges (10 atoms, 480 k-points): 21 s on 16 vCPUs (Intel Xeon)."]}}